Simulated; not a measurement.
{"formula": "RhSbAs", "space_group": "P2_1/c", "property": "orbital make-up of the electronic states", "method": {"name": "r²SCAN, with Löwdin's projections of the states", "program": "our DFT code", "known_error": "In our tests on 61 crystals, our DFT code and VASP agreed within 0.05 eV on a centre and 1 point on a share nine times in ten, but another choice of orbitals often changes a share by 10 to 60% of itself, and typically moves a centre by 0.1 eV, or by 0.3 for an early metal's d and 0.7 for a metal's p."}, "notes": ["Our DFT code projects the states on free atoms' orbitals, made orthogonal by Löwdin's method, and our own script averages over energy, so counts and shares are approximate.", "A shell's centre is the mean energy of the middle 80% of its filled states, over all its element's atoms, and its marks are the means around their 10% and 90% points. Its count includes its share of the bonds, so a formally empty shell has one too.", "Energies are from the valence-band top, and states are counted down to −12 eV, or −17 for Sb 5s, Sb 5p, As 4s and As 4p. A shell may have gaps between its marks, so its centre is a mean and needn't be a level. Weight in a distant band can pull a mark far out, and the centre too.", "The shares of the highest filled and the lowest empty state are means over any states that are degenerate with them. Those within 0.3 eV can differ, since a flatter band nearby can outweigh that state.", "The rest of the states lies in shells that aren't named, such as most elements' outer s, or in no orbital, as between the atoms. Most metals' empty p shells aren't projected on, so their neighbours' counts and shares take in part of that weight.", "These states are calculated without spin–orbit coupling, which would split Sb 5p."], "caution": "The crystal's structure or ground state is in some doubt; see the notes after the results.", "values": {"filled_shells": {"Rh 4d": {"electrons_per_atom": 8.3, "centre_eV": -3.03, "lower_mark_eV": -5.3, "upper_mark_eV": -1.4}, "Sb 5s": {"electrons_per_atom": 1.7, "centre_eV": -9.27, "lower_mark_eV": -11.9, "upper_mark_eV": -4.8}, "Sb 5p": {"electrons_per_atom": 3.1, "centre_eV": -3.2, "lower_mark_eV": -7.2, "upper_mark_eV": -0.8}, "As 4s": {"electrons_per_atom": 1.7, "centre_eV": -11.18, "lower_mark_eV": -12.6, "upper_mark_eV": -5.8}, "As 4p": {"electrons_per_atom": 3.4, "centre_eV": -3.51, "lower_mark_eV": -6.6, "upper_mark_eV": -0.8}}, "shares_within_0.3_eV_of_the_valence_band_top_percent": {"Sb 5p": 39, "As 4p": 38, "Rh 4d": 14, "As 4s": 2, "Sb 5s": 2, "the rest": 5}, "shares_within_0.3_eV_of_the_conduction_band_bottom_percent": {"Rh 4d": 49, "As 4p": 25, "Sb 5p": 13, "Sb 5s": 7, "As 4s": 4, "the rest": 2}, "shares_of_the_highest_filled_state_percent": {"Sb 5p": 48, "As 4p": 27, "Rh 4d": 16, "As 4s": 2, "Sb 5s": 1, "the rest": 5}, "shares_of_the_lowest_empty_state_percent": {"Rh 4d": 50, "As 4p": 13, "Sb 5p": 13, "Sb 5s": 12, "As 4s": 9, "the rest": 2}}, "structure": {"cell": {"a": 6.384, "b": 6.352, "c": 6.433, "beta": 114.83}, "sites": [["Rh", "4e", 0.2152, 0.008, 0.2062], ["Sb", "4e", 0.3445, 0.6285, 0.134], ["As", "4e", 0.1524, 0.1368, 0.8252]], "relaxed_in": "r²SCAN", "starting_structure": "a calculated one from the Materials Project"}, "ground_state": {"method": "r²SCAN", "program": "our DFT code", "energy_above_hull_meV_per_atom": 0, "magnetic_order": "none"}, "notes_on_the_results": {"notes": ["The remaining notes are on the crystal's structure and ground state.", "In r²SCAN, a gap as narrow as this crystal's is often half the real one, or less."]}, "run_times": {"this_property": ["Our DFT code, r²SCAN single point with density of states (12 atoms, 5×5×5 k-mesh, 900-point k-mesh for the density of states): 37 s on 16 vCPUs (AMD EPYC)."]}}